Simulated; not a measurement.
{"molecule": "S(OH)", "what": "The cross section and rate for the ionisation of hydroxosulfur by electrons, with its polarisability, in the gas", "formula": "HOS", "ligands": {"OH": "hydroxo"}, "about": "Each species is calculated as one molecule in vacuum, in its lowest form found. Molecules are chosen to fill series, and some have never been made.", "series": ["The ions of M(OH), in the gas", "The ions of SX, in the gas", "The ions of SOₙ(OH), in the gas"], "method": {"structure": "The lowest form found of the neutral, a doublet, from starts that the learned potential OrbMol-v2 proposed. It was relaxed in ωB97X-D3(BJ), in PySCF.", "cross_section": "The binary-encounter-Bethe (BEB) model of Kim and Rudd (Phys. Rev. A 50, 3954), a formula with no fitted constant, on the binding and kinetic energies of Hartree–Fock orbitals from PySCF 2.15.1. Those are in def2-TZVP. The level with the largest share (95%) of the orbital that ωB97X-D3(BJ)'s ion lacks is moved to ωB97M-V's vertical ionisation energy, as is any that lies above that, and the others keep Hartree–Fock's energies, which are often too deep. The rates depend strongly on those levels, so they're rougher than the peak. It's the total over all the ions that a collision gives, but leaves out excitation followed by autoionisation. Orbitals of like energies are listed together. Atoms beyond Ne have that basis uncontracted, and SBKJC core potentials, after Huo and Kim (Chem. Phys. Lett. 319, 576). Ionisation from those cores is left out.", "on_G₀W₀'s_levels": "The same sum, on ωB97X-D3(BJ)'s orbitals in that basis, with their binding energies from PySCF's G₀W₀ (density-fitted, by analytic continuation), and with no level moved. Each estimates a band of the photoelectron spectrum, without spin–orbit coupling, though beyond about 20 eV a real band often breaks up into satellites. Levels that DFT puts deeper than 40 eV only keep DFT's energies, and are marked so. A level's make-up is Löwdin's, in the free atoms' orbitals. Each spin has levels of its own, which only roughly stand for the ion's multiplets.", "dipole_and_polarisability": "ωB97M-V without its VV10 term, in PySCF, with all electrons in x2c-TZVPPall and diffuse functions. The polarisability is the electronic part alone, from the dipole in small static fields."}, "checks_against_measurements": ["On 13 measured peak cross sections of main-group molecules (etchants, CO2 and halides of Si, Ga, Ge and Sn), BEB on Hartree–Fock's levels is off by a mean of 1.54 Å² (20.6%), and it misses the limits that were set beforehand (20% in values, 50% in their differences, and 85% of those with the right sign). Its mean signed error is -9.8%, and its largest is 3.71 Å². Its differences between related molecules are 38% off, and 10 of the 11 that are clearly not zero have the right sign. On those 13, BEB on G₀W₀'s levels is off by 22.7%, and misses the limits too. On 7 more (alcohols, oxides of nitrogen and C2H2), which are too few to judge, the two are off by 12.5% and 20.6%, or 16.1% and 19.5% with a rough value for SiMe4.", "The rates, and the cross sections away from the peak, aren't checked.", "On 240 measured photoelectron bands up to 20 eV, of 50 small closed-shell molecules with no metal (matched in order), G₀W₀ is off by a mean of 0.24 eV (1.6%) and at most 1.0 eV, which passes the limit of 3% that was set beforehand. On 58 measured first bands of closed shells, many with heavy atoms, G₀W₀ is off by a mean of 0.15 eV (1.3%) and at most 0.5 eV, which passes the limit of 3% that was set beforehand. Radicals' aren't checked.", "On 16 measured polarisabilities (of hydrides, halides, three metallocenes and OsO4), ωB97M-V is off by a mean of 0.31 Å³ (3.6%), which passes the limit of 6% that was set beforehand, as do its trends. It had no case like this one, so this counts as unchecked."], "vertical_ionisation_energy_eV": {"ωB97M-V": 9.64, "PBE0-D3(BJ)": 9.58, "r²SCAN-D4": 9.49, "B2GP-PLYP-D3(BJ)": 9.55, "CCSD(T)": 9.61}, "Hartree–Fock_orbitals_[binding_eV,kinetic_eV,electrons]": [[9.8, 24.3, 1, "moved to the ionisation energy"], [10.3, 24.8, 1], [11.5, 33.8, 1], [14.9, 53.7, 1], [15.6, 42.7, 1], [16.2, 48.1, 1], [17.1, 51.1, 1], [18.8, 47.7, 1], [19.4, 48.5, 1], [23.9, 30.6, 1], [25.8, 26.7, 1], [38.3, 67.3, 2], [561.2, 794.5, 2]], "BEB_cross_section_Å²": {"10 eV": 0.0294, "12 eV": 0.346, "15 eV": 0.923, "20 eV": 1.94, "30 eV": 3.49, "50 eV": 4.8, "70 eV": 5.11, "100 eV": 4.99, "200 eV": 4.0, "500 eV": 2.37, "1000 eV": 1.44}, "its_peak": {"eV": 76, "Å²": 5.11}, "BEB_rate_coefficient_for_Maxwellian_electrons_m³_per_s": {"kT = 2 eV": {"value": 1.6e-16, "with_the_methods'_highest_and_lowest_ionisation_energies": [1.6e-16, 1.7e-16]}, "kT = 3 eV": {"value": 1.2e-15, "with_the_methods'_highest_and_lowest_ionisation_energies": [1.2e-15, 1.3e-15]}, "kT = 5 eV": {"value": 7.4e-15, "with_the_methods'_highest_and_lowest_ionisation_energies": [7.4e-15, 7.5e-15]}, "kT = 10 eV": {"value": 3.6e-14, "with_the_methods'_highest_and_lowest_ionisation_energies": [3.6e-14, 3.7e-14]}}, "on_G₀W₀'s_levels": {"G₀W₀_levels_[binding_eV,kinetic_eV,electrons,make-up]": [[9.6, 25.5, 1, "91% S 3p"], [10.0, 25.9, 1, "90% S 3p"], [10.4, 35.2, 1, "75% S 3p, 24% O 2p"], [13.9, 51.5, 1, "82% O 2p"], [14.8, 47.4, 1, "58% O 2p, 24% S 3p"], [15.2, 50.1, 2, "68% O 2p, 24% S 3p"], [17.5, 46.2, 1, "51% O 2p"], [18.0, 47.0, 1, "53% O 2p"], [22.1, 31.3, 1, "54% S 3s, 35% O 2p"], [22.9, 29.0, 1, "61% S 3s, 28% O 2p"], [33.4, 67.3, 2, "68% O 2s"], [524.9, 793.9, 2, "100% O 1s", "DFT's"]], "BEB_cross_section_Å²": {"10 eV": 0.0297, "12 eV": 0.436, "15 eV": 1.07, "20 eV": 2.25, "30 eV": 3.95, "50 eV": 5.34, "70 eV": 5.63, "100 eV": 5.48, "200 eV": 4.36, "500 eV": 2.57, "1000 eV": 1.56}, "its_peak": {"eV": 74, "Å²": 5.64}, "BEB_rate_coefficient_for_Maxwellian_electrons_m³_per_s": {"kT = 2 eV": 2e-16, "kT = 3 eV": 1.4e-15, "kT = 5 eV": 8.5e-15, "kT = 10 eV": 4.1e-14}, "agreement": "Its first level, at 9.63 eV, is within 1% of ωB97M-V's vertical ionisation energy. Its peak is 10% above that on Hartree–Fock's levels, and its rate at kT = 3 eV is 18% above theirs."}, "in_ωB97M-V": {"dipole_moment_D": 1.63, "mean_polarisability_Å³": 4.05}, "atoms_in_ωB97X-D3(BJ)_Å": "S 0.000 0.000 0.000; O 0.670 -0.305 1.450; H 1.330 -1.003 1.348", "run_times": ["ωB97X-D3(BJ) relaxations of a neutral species, with its vibrations, and its single points in four functionals and with spin–orbit coupling, and its ions at that structure, its Hartree–Fock orbitals and its dipole in small fields, in PySCF (3 atoms): 82 s on 4 vCPUs (AMD EPYC).", "ωB97X-D3(BJ) single points of a neutral and its cation, with the neutral's Hartree–Fock orbitals and G0W0 levels, in PySCF (3 atoms): 12 s on 4 vCPUs (AMD EPYC)."]}